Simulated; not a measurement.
{"formula": "Mg4RhPtSn2", "space_group": "P-6m2", "property": "plasma frequency and Fermi velocity", "method": {"name": "r²SCAN", "program": "The DFT code and BoltzTraP2 26.3.1", "known_error": "In our tests on 28 metals, its plasma frequencies missed the measured ones by 13% in the median and were mostly too high, most of all in the magnets Fe and FeSn, at 1.7 and 2.6 times the measured."}, "notes": ["BoltzTraP2 interpolated the bands from 264 irreducible k-points. The sums over the Fermi surface are at 300 K, without spin–orbit coupling. The plasma frequency is Drude's, unscreened. All electrons are taken to have one mean free path λ, which isn't calculated. Correlations that make electrons heavier are left out."], "values": {"plasma_frequency_eV": 4.68, "rms_fermi_velocity_1e5_m_per_s": 9.86, "resistivity_times_mean_free_path_1e-16_ohm_m2": 22.7, "lowest_plasma_frequency_eV": 1.32, "highest_plasma_frequency_eV": 5.66, "resistivity_times_mean_free_path_along_best_axis_1e-16_ohm_m2": 15.7, "resistivity_times_mean_free_path_along_worst_axis_1e-16_ohm_m2": 205}, "structure": {"cell": {"a": 4.563, "c": 8.58}, "sites": [["Mg", "2g", 0, 0, 0.3222], ["Mg", "2h", "1/3", "2/3", 0.1698], ["Rh", "1a", 0, 0, 0], ["Pt", "1d", "1/3", "2/3", 0.5], ["Sn", "1e", "2/3", "1/3", 0], ["Sn", "1f", "2/3", "1/3", 0.5]], "relaxed_in": "r²SCAN", "starting_structure": "a calculated one from the Open Quantum Materials Database"}, "ground_state": {"method": "r²SCAN", "program": "dft", "energy_above_hull_meV_per_atom": 0, "magnetic_order": "none"}, "notes_on_the_results": {"notes": ["The plasma frequency is 5.66 eV in the ab plane and 1.32 along c, with a root mean square of 4.68. On their own k-mesh, these sums have 0.17 states per eV and atom at the Fermi level.", "The resistivity times λ is 15.7 × 10⁻¹⁶ Ω m² in the ab plane and 205 along c, with a harmonic mean of 22.7."]}, "run_times": {"this_property": ["r²SCAN single point with band energies, 2 runs (8 atoms, 405 k-points): 17 s (bands at 56 k-points) and 28 s (bands at 135 k-points) on 4 vCPUs (AMD EPYC).", "r²SCAN single point with band energies, 3 runs (8 atoms, 405 k-points): from 11 s (bands at 264 k-points) to 19 s (bands at 320 k-points) on 16 vCPUs (AMD EPYC), summing to 48 s.", "BoltzTraP2, band interpolation and Boltzmann transport, 3 runs (8 atoms, 5 bands): from 6 s (135 irreducible k-points) to 8 s (264 irreducible k-points) on 4 vCPUs (AMD EPYC), summing to 21 s.", "Together these used 17 vCPU-minutes."]}}